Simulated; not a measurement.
{"formula": "CoPd7", "space_group": "I4/mmm", "property": "surface energy and work function", "of": {"face": "(1 0 1)", "terminations": ["Pd, with Pd at 0.45 Å, Pd at 0.91 Å, Pd at 1.39 Å, Pd at 1.88 Å and Co at 2.33 Å beneath it as cut", "Pd, with Pd at 0.49 Å and Co at 0.94 Å beneath it as cut"]}, "method": {"name": "r²SCAN on a slab", "program": "dft", "known_error": "In our r²SCAN tests on four faces of Fe and Ni, work functions were 0.25 to 1.0 eV too low, and Fe's mean surface energy matched measurement; other magnets' are untested."}, "notes": ["The slab was started in the crystal's magnetic order, and no other was tried at the face.", "The surface stress is rough: in our test on one face of a metal, it went from 0.8 to 1.9 N/m with the mesh and the thickness.", "The moments are sizes, for each element's outermost atoms, however deep those lie. Each is within a sphere whose radius is about 0.4 of its atom's shortest bond, so a change in that bond at the face changes the value by that alone.", "The cut breaks 44.9 Pd–Pd (2.71 to 2.81 Å) and 12.8 Co–Pd (2.71 to 2.73 Å) bonds per nm², for the two new faces together.", "The slab's two sides differ, so its energy and stress are their means, and any pair of numbers is in the order of the terminations.", "The slab is bare and stoichiometric. A learned potential (PET-OMat) chose its cut and starting positions, from which r²SCAN relaxed it, with its middle held. A reconstruction may have been missed, and no other thickness was tried.", "The remaining notes are on the crystal's structure and ground state.", "r²SCAN puts the magnetic metals Cr, Fe and Co too low in energy beside many of their compounds, so one that has been made can seem unstable, most of all where that element is among its competing phases.", "r²SCAN can give a metal moments that are too large, or that the real one lacks, and can choose the wrong order."], "structure": {"cell": {"a": 3.863, "c": 15.661}, "sites": [["Co", "2a", 0, 0, 0], ["Pd", "2b", 0, 0, 0.5], ["Pd", "4e", 0, 0, 0.2513], ["Pd", "8g", 0, 0.5, 0.121]], "relaxed_in": "r²SCAN", "starting_structure": "a calculated one from the Alexandria database", "slab": {"atoms": 24, "thickness_A": 11.3, "surface_cell": {"a": 3.86, "b": 8.29, "gamma": 103.5}}}, "values": {"mean_surface_energy_J_per_m2": 1.89, "work_function_eV": [4.88, 4.81], "mean_tensile_surface_stress_averaged_over_directions_N_per_m": 2.0, "outer_atoms_move_out_from_slab_middle_A": [{"Pd": -0.14}, {"Pd": -0.11}], "moment_within_spheres_of_topmost_atoms_μB": [{"Pd": 0.25, "Co": 2.38}, {"Pd": 0.22, "Co": 2.46}], "their_moment_within_spheres_in_the_crystal_μB": [{"Pd": 0.35, "Co": 2.36}, {"Pd": 0.21, "Co": 2.36}]}, "ground_state": {"method": "r²SCAN", "program": "dft", "energy_above_hull_meV_per_atom": 11, "magnetic_order": "ferromagnetic"}, "notes_on_the_results": {"notes": ["Another cut of this face gives 1.87 J/m², as the mean of its two sides.", "Another cut of this face gives 1.9 J/m²."]}, "run_times": {"this_property": ["The learned potential PET-OMat, first guess at the structure, which DFT may not use (8 atoms): 8 s on 4 vCPUs (Intel Xeon).", "The learned potential PET-OMat, screening and relaxations of candidate slabs, 3 runs (at most 96 atoms): from 26 s (1 face) to 3.2 min (14 faces) on 16 vCPUs (AMD EPYC), summing to 4.2 min.", "r²SCAN relaxation in a fixed cell, 4 runs (spin-polarised, cell with vacuum): from 4.1 min (40 atoms, 28 k-points, 4 steps) to 6.0 min (24 atoms, 50 k-points, 5 steps) on 16 vCPUs, summing to 21 min.", "r²SCAN relaxation in a fixed cell (16 atoms, 100 k-points, spin-polarised, cell with vacuum, 4 steps): 4.2 min on 4 vCPUs (Intel Xeon Platinum 8375C).", "r²SCAN single point, 9 runs (spin-polarised): from 40 s (16 atoms, 196 k-points, cell with vacuum) to 7.6 min (24 atoms, 98 k-points, cell with vacuum) on 16 vCPUs, summing to 38 min.", "Together these used 17 vCPU-hours.", "These runs were for 5 cuts of its faces together."]}}